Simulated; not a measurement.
{"series": "Loss of a proton from Hf(IV) with n × glycinate, at a net charge of 0", "what_changes": "the number of ligands, n", "about": "These values are gathered from the members' own records, and the series may have further members that aren't given here. A pair of members is compared in the methods that have both. The methods disagree on it if two put it in opposite orders, each by more than any stated margin, and it's otherwise too close to tell if one is within that margin. Signs are counted likewise. A percentage is null where the mean size is within the margin. Agreement between methods doesn't show that they're right.", "quantities": [{"quantity": "pKa, with 12 outer waters", "methods_and_checks": ["Single points in def2-TZVPD and SMD water, with any CCSD(T) in a local approximation (DLPNO) and near its basis limit, on B3LYP-D4's structures and vibrations of the lowest forms that a learned potential proposed, at 25 °C. Any CCSD(T) has ωB97M-V's outer waters. All methods share their arrangements, which scatter by about 6 kJ/mol a solute, so small differences between members may be chance. Against 183 pKa values of complexes and oxoacids that were measured, or follow from measured constants, ωB97M-V's values with 12 outer waters were 1.6 powers of ten off on average (26% of their mean size), with a mean error of −0.3. The other methods' average misses were: PBE0-D3(BJ) 2.2, r²SCAN-D4 2.6, CCSD(T) 2.1 (on 81). Between like-charged cases that differ only in the ion or the ligand, the 1548 changes were off by 55% of their measured mean size, and 90% of the 1221 of a power of ten or more had the right sign. Within one oxidation state, the 563 changes were off by 80% of their measured mean size, and 85% of the 362 of a power of ten or more had the right sign. The check of ωB97M-V, whose marks were 2 powers of ten, 50% and 85%, was missed. "], "members": [{"member": "n = 1", "note": "[Hf(C₂H₅NO₂)(OH)₄(H₂O)] ⇌ [Hf(C₂H₄NO₂)(OH)₄]⁻ + H₂O + H⁺.", "ωB97M-V": 5.5, "PBE0-D3(BJ)": 4.4, "r²SCAN-D4": 5.5, "CCSD(T)": 5.4}, {"member": "n = 2", "note": "[Hf(C₂H₄NO₂)₂(OH)₂(H₂O)] ⇌ [Hf(C₂H₄NO₂)₂(OH)₃]⁻ + H⁺.", "ωB97M-V": 6.5, "PBE0-D3(BJ)": 5.9, "r²SCAN-D4": 4.8, "CCSD(T)": 7.2}], "agreement": {"margin": 0.5, "all methods": {"on_each_member's_sign": {"agree": 2, "disagree": 0}, "on_each_pair's_order": {"agree": 0, "disagree": 1}}, "PBE0-D3(BJ) against ωB97M-V": {"on_each_member's_sign": {"agree": 2, "disagree": 0}, "on_each_pair's_order": {"agree": 1, "disagree": 0}, "mean_difference": -0.85, "mean_absolute_difference_as_percent_of_the_mean_size": 14.2, "mean_absolute_difference_in_changes_between_members_as_percent_of_their_mean_size": 50.0}, "r²SCAN-D4 against ωB97M-V": {"on_each_member's_sign": {"agree": 2, "disagree": 0}, "on_each_pair's_order": {"agree": 0, "disagree": 1}, "mean_difference": -0.85, "mean_absolute_difference_as_percent_of_the_mean_size": 14.2, "mean_absolute_difference_in_changes_between_members_as_percent_of_their_mean_size": 170.0}, "CCSD(T) against ωB97M-V": {"on_each_member's_sign": {"agree": 2, "disagree": 0}, "on_each_pair's_order": {"agree": 1, "disagree": 0}, "mean_difference": 0.3, "mean_absolute_difference_as_percent_of_the_mean_size": 6.7, "mean_absolute_difference_in_changes_between_members_as_percent_of_their_mean_size": 80.0}}}, {"quantity": "pKa, with no outer waters", "methods_and_checks": ["Single points in def2-TZVPD and SMD water, with any CCSD(T) in a local approximation (DLPNO) and near its basis limit, on B3LYP-D4's structures and vibrations of the lowest forms that a learned potential proposed, at 25 °C. Each species' form was chosen by ωB97M-V, allowing for outer waters, and so needn't be its lowest without them, or in another method. Against 184 pKa values of complexes and oxoacids that were measured, or follow from measured constants, ωB97M-V's values with no outer waters were 3.7 powers of ten off on average (61% of their mean size), with a mean error of −1.6. The other methods' average misses were: PBE0-D3(BJ) 3.7, r²SCAN-D4 3.6, LC-ωPBE-D3(BJ) 3.8, CCSD(T) 4.3 (on 98). Between like-charged cases that differ only in the ion or the ligand, the 1583 changes were off by 91% of their measured mean size, and 87% of the 1256 of a power of ten or more had the right sign. Within one oxidation state, the 564 changes were off by 118% of their measured mean size, and 85% of the 363 of a power of ten or more had the right sign. The check of ωB97M-V, whose marks were 2 powers of ten, 50% and 85%, was missed. "], "members": [{"member": "n = 1", "note": "[Hf(C₂H₅NO₂)(OH)₄(H₂O)] ⇌ [Hf(C₂H₄NO₂)(OH)₄]⁻ + H₂O + H⁺.", "ωB97M-V": 2.8, "PBE0-D3(BJ)": 5.9, "r²SCAN-D4": 5.9, "LC-ωPBE-D3(BJ)": 5.2, "CCSD(T)": 4.4}, {"member": "n = 2", "note": "[Hf(C₂H₄NO₂)₂(OH)₂(H₂O)] ⇌ [Hf(C₂H₄NO₂)₂(OH)₃]⁻ + H⁺.", "ωB97M-V": 4.3, "PBE0-D3(BJ)": 7.2, "r²SCAN-D4": 5.8, "LC-ωPBE-D3(BJ)": 7.2, "CCSD(T)": 6.7}], "agreement": {"margin": 0.5, "all methods": {"on_each_member's_sign": {"agree": 2, "disagree": 0}, "on_each_pair's_order": {"agree": 0, "disagree": 0, "too_close_to_tell": 1}}, "PBE0-D3(BJ) against ωB97M-V": {"on_each_member's_sign": {"agree": 2, "disagree": 0}, "on_each_pair's_order": {"agree": 1, "disagree": 0}, "mean_difference": 3.0, "mean_absolute_difference_as_percent_of_the_mean_size": 84.5, "mean_absolute_difference_in_changes_between_members_as_percent_of_their_mean_size": 13.3}, "r²SCAN-D4 against ωB97M-V": {"on_each_member's_sign": {"agree": 2, "disagree": 0}, "on_each_pair's_order": {"agree": 0, "disagree": 0, "too_close_to_tell": 1}, "mean_difference": 2.3, "mean_absolute_difference_as_percent_of_the_mean_size": 64.8, "mean_absolute_difference_in_changes_between_members_as_percent_of_their_mean_size": 106.7}, "LC-ωPBE-D3(BJ) against ωB97M-V": {"on_each_member's_sign": {"agree": 2, "disagree": 0}, "on_each_pair's_order": {"agree": 1, "disagree": 0}, "mean_difference": 2.65, "mean_absolute_difference_as_percent_of_the_mean_size": 74.6, "mean_absolute_difference_in_changes_between_members_as_percent_of_their_mean_size": 33.3}, "CCSD(T) against ωB97M-V": {"on_each_member's_sign": {"agree": 2, "disagree": 0}, "on_each_pair's_order": {"agree": 1, "disagree": 0}, "mean_difference": 2.0, "mean_absolute_difference_as_percent_of_the_mean_size": 56.3, "mean_absolute_difference_in_changes_between_members_as_percent_of_their_mean_size": 53.3}}}]}